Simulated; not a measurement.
{"formula": "As2Se3", "space_group": "R-3m", "property": "infrared spectrum", "method": {"name": "r²SCAN+rVV10, from the harmonic vibrations at Γ and the Born charges, with the response to a field in r²SCAN", "program": "dft", "known_error": "In our tests of r²SCAN on 200 measured infrared and Raman lines of 41 crystals, half of the frequencies were within 1.6% and nine in ten within 7%, soft ones worst, but no intensity was compared with a measurement."}, "notes": ["By symmetry, the optical modes are 2A1g + 2Eg, seen in Raman spectra alone; and 2A2u + 2Eu, seen in infrared spectra alone.", "Only a few kinds of bond are examined in naming a mode's motion, so it may also stretch others.", "The lines are at their harmonic, transverse frequencies. Stability away from Γ wasn't calculated. Intensities are areas, averaged over directions and for a mole of the formula as it's written. A relative one has the largest as 100, and is null where symmetry forbids the line. Brackets give the direction of the field that is absorbed. Only the main shares of the kinetic energy are given."], "caution": "Some of these results are doubtful; see the notes after them.", "values": {"infrared_active_lines": 4, "strongest_line_cm-1": 22, "its_intensity_km_per_mol": 6125, "total_intensity_km_per_mol": 6374, "highest_polar_longitudinal_frequency_cm-1": 237, "lines": [{"frequency_cm-1": 22, "symmetry": "Eu (⊥ c)", "relative_intensity": 100, "raman_active": false, "kinetic_energy": "As 61%, Se 39%", "motion": "stretches As–Se"}, {"frequency_cm-1": 63, "symmetry": "Eg", "relative_intensity": null, "raman_active": true, "kinetic_energy": "As 65%, Se 35%"}, {"frequency_cm-1": 102, "symmetry": "A1g", "relative_intensity": null, "raman_active": true, "kinetic_energy": "Se 63%, As 37%"}, {"frequency_cm-1": 148, "symmetry": "Eu (⊥ c)", "relative_intensity": 0, "raman_active": false, "kinetic_energy": "Se 100%"}, {"frequency_cm-1": 152, "symmetry": "Eg", "relative_intensity": null, "raman_active": true, "kinetic_energy": "Se 65%, As 35%"}, {"frequency_cm-1": 163, "symmetry": "A2u (∥ c)", "relative_intensity": 2, "raman_active": false, "kinetic_energy": "Se 97%"}, {"frequency_cm-1": 227, "symmetry": "A2u (∥ c)", "relative_intensity": 2, "raman_active": false, "kinetic_energy": "As 59%, Se 41%", "motion": "stretches As–Se"}, {"frequency_cm-1": 256, "symmetry": "A1g", "relative_intensity": null, "raman_active": true, "kinetic_energy": "As 63%, Se 37%", "motion": "stretches As–Se"}]}, "structure": {"cell": {"a": 3.772, "c": 28.113}, "sites": [["As", "6c", 0, 0, 0.3956], ["Se", "3a", 0, 0, 0], ["Se", "6c", 0, 0, 0.2193]], "relaxed_in": "r²SCAN+rVV10", "starting_structure": "a calculated one from the Open Quantum Materials Database"}, "ground_state": {"method": "r²SCAN+rVV10", "program": "dft", "energy_above_hull_meV_per_atom": 36, "magnetic_order": "none"}, "notes_on_the_results": {"notes": ["The Born charges, as means over directions and each element's atoms, are 6.38 for As and −4.25 for Se. A line's dipole needn't follow from the mean Born charges, since their principal values run from 2.16 to 8.49 for As and from −5.96 to −0.63 for Se.", "The polar mode at 22 cm⁻¹ is so soft that a small error in the forces would move it far.", "The remaining notes are on the crystal's structure and ground state.", "The crystal lies 36 meV per atom above another structure of this formula, a measured one (COD 9011471) in space group P2_1/c.", "At its size, the gap in r²SCAN+rVV10 is typically 20 to 40% too narrow, by our tests, and can be under half the real one."]}, "run_times": {"this_property": ["r²SCAN+rVV10 finite-difference Γ-point phonons with their ground state, 2 runs (5 atoms): 25 s (432 k-points) and 68 s (1,728 k-points) on 16 vCPUs (AMD EPYC).", "r²SCAN DFPT permittivity and Born charges with their ground state (5 atoms, 432 k-points, further k-points of its own for the field's response): 84 s on 16 vCPUs (Intel Xeon).", "Together these used 47 vCPU-minutes."]}}